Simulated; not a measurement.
{"formula": "GdVO4", "space_group": "I4_1/amd", "property": "a calculation that gave no result", "of": {"calculation": "a search for hops corrected by DFT", "settings": {"ion": "O", "by": "vacancy", "directions": 1}}, "method": {"name": "a search for hops corrected by DFT, for the crystal as relaxed in r²SCAN", "program": "UPET 0.3.1, and the DFT code"}, "notes": ["The remaining notes are on the crystal's structure and ground state.", "In a wide-gap oxide of Ti, V, Nb, Ta, Mo or W, the gap in r²SCAN is typically 0 to 15% below the measured edge of absorption, by our tests.", "r²SCAN can choose the wrong magnetic order, or give one to a crystal that really has none."], "structure": {"origin_choice": 2, "cell": {"a": 7.214, "c": 6.34}, "sites": [["Gd", "4a", 0, 0.75, 0.125], ["V", "4b", 0, 0.25, 0.375], ["O", "16h", 0, 0.0676, 0.2032]], "relaxed_in": "r²SCAN", "starting_structure": "a measured one from the Crystallography Open Database"}, "ground_state": {"method": "r²SCAN", "program": "dft", "energy_above_hull_meV_per_atom": 0, "magnetic_order": "antiferromagnetic"}, "notes_on_the_results": {"notes": ["No barrier is given for O by vacancies, since DFT moves the saddle's atoms so far from the learned potential's places that it may be another one. The search ran in the learned potential PET-OMat, in a supercell of 48 atoms that repeats every 9.6 Å, with the crystal's lattice held. The vacancy is made by removing O²⁻, against a uniform background charge. Energies are counted from the vacancy's lowest form, and the potential's values, in the same supercell, are in brackets. Those come from structures that the potential relaxed and DFT didn't. The hops calculated in r²SCAN are one of 3.08 Å, with its saddle at −0.68 eV (0.69); one of 3.66 Å in the ac plane, at −0.14 eV (1.13). The potential's own energies, on structures that it relaxed and DFT didn't, give 0.69 eV in this supercell. DFT has no energy for the saddle that limits the path, and each figure that it has fails a check, so it may be far off, and doesn't count as a value. In the supercell the potential has 0.69 eV for the saddle that limits its own easiest path, and on the same structures, with no atom moved, a second potential, MACE-MPA-0, has 0.61 eV."]}, "run_times": {"this_calculation": ["The learned potential PET-OMat, relaxations and nudged elastic bands for a vacancy's hops (47 atoms, at least 6 paths, minima and saddles relaxed again with 287 atoms): 7.6 min on 16 vCPUs (Intel Xeon).", "The learned potential PET-OMat, finite-difference Hessian to precondition DFT's steps, 3 runs (47 atoms): 23 to 29 s each on 4 vCPUs (AMD EPYC), summing to 80 s.", "r²SCAN single point, 26 runs (47 atoms, 1 k-point, spin-polarised, charged cell): 19 to 33 s each on 4 vCPUs (AMD EPYC), summing to 11 min.", "Together these used 2.8 vCPU-hours."]}}